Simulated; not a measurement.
{"formula": "Sr3Ir2Ga9", "space_group": "Immm", "property": "relaxed structure and formation energy", "method": {"name": "r²SCAN", "program": "dft", "known_error": "On alloys and other crystals with few anions or none in our tests, it missed measured formation enthalpies by 0.05 eV per atom and volumes by 1.5% on average. Its competing phases and elements may have used any of our builds. Put on one zero, their energies agreed within 0.13 meV per atom in nine of ten, but about one magnetic run in fifty ended in another state."}, "notes": ["A learned potential took the relaxation's first steps, and DFT finished it. No distortion of lower symmetry was looked for, except any that an order of spins or orbitals brings, so the crystal may be unstable against one.", "The values with spin–orbit coupling rest on a further run, with no atom moved. All the others leave it out.", "The hull is built from a list of measured and predicted phases of these elements, in the same method. Most of those were relaxed by a learned potential and then loosely by DFT, which in a few left the potential's cell as it was.", "In our tests the cohesive energies of 22 transition metals missed by 0.4 eV per atom on average, and a compound carries its elements' errors in proportion.", "The states at the Fermi level are averaged over about 0.1 eV.", "A label such as Sr1 counts that element's sites, in the structure's order.", "The formation energy is relative to fcc Sr (ferromagnetic in r²SCAN, unlike the real metal; the moments lower that metal by about 8 meV per Sr atom), fcc Ir and α-Ga.", "Our list of phases has no other structure of this formula, so none was compared."], "structure": {"cell": {"a": 4.311, "b": 10.441, "c": 12.706}, "sites": [["Sr", "2a", 0, 0, 0], ["Sr", "4i", 0, 0, 0.3181], ["Ir", "4h", 0, 0.2394, 0.5], ["Ga", "2d", 0.5, 0, 0.5], ["Ga", "8l", 0, 0.2859, 0.1145], ["Ga", "8l", 0, 0.3479, 0.3247]], "relaxed_in": "r²SCAN", "before_relaxation": {"source": "a calculated one from the Alexandria database", "space_group": "Immm", "cell": {"a": 4.367, "b": 10.441, "c": 12.838}, "sites": [["Sr", "2a", 0, 0, 0], ["Sr", "4i", 0, 0, 0.3201], ["Ir", "4h", 0, 0.2403, 0.5], ["Ga", "2d", 0.5, 0, 0.5], ["Ga", "8l", 0, 0.2835, 0.1149], ["Ga", "8l", 0, 0.3532, 0.3252]]}}, "values": {"formation_energy_eV_per_atom": -0.502, "energy_above_hull_meV_per_atom": 91, "cohesive_energy_eV_per_atom": 3.73, "band_gap_eV": 0.0, "states_at_fermi_level_per_eV_per_atom": 0.3, "unenhanced_sommerfeld_coefficient_mJ_per_K2_per_mol_of_atoms": 0.71, "density_g_per_cm3": 7.4, "volume_Å3_per_atom": 20.43, "magnetic_order": "none", "formation_energy_with_spin_orbit_eV_per_atom": -0.498, "band_gap_with_spin_orbit_eV": 0.0, "states_at_fermi_level_with_spin_orbit_per_eV_per_atom": 0.3, "dimensions_of_bonding": 3, "is_polar": false, "nearest_neighbours_Å": {"Ir–Ga": 2.5, "Ga–Ga": 2.67, "Sr–Ga": 3.16}, "neighbours": {"Sr1": "12 Ga (4 at 3.32 and 8 at 3.48 Å), 4 Ir at 3.47 Å and 2 Sr at 4.04 Å", "Sr2": "14 Ga (10 at 3.16 to 3.23 and 4 at 3.63 to 3.95 Å), 2 Ir at 3.40 Å and 1 Sr at 4.04 Å", "Ir": "8 Ga (2 at 2.50, 4 at 2.61 and 2 at 3.30 Å) and 4 Sr (2 at 3.40 and 2 at 3.47 Å)", "Ga1": "4 Ga at 2.67 Å, 4 Sr at 3.16 Å and 4 Ir at 3.30 Å", "Ga2": "2 Ir at 2.61 Å, 5 Ga at 2.67 to 2.91 Å and 3 Sr (2 at 3.22 and 1 at 3.32 Å)", "Ga3": "1 Ir at 2.50 Å, 6 Ga (3 at 2.68 to 2.75 and 3 at 3.18 to 3.52 Å) and 5 Sr (2 at 3.23, 2 at 3.48 and 1 at 3.63 Å)"}, "lowest_mixture_of_other_formulas": [{"formula": "Sr2Ir3Ga9", "space_group": "C2/c", "share_of_atoms": 0.6, "formation_energy_eV_per_atom": -0.584, "structure_is_from": "Alexandria"}, {"formula": "SrGa2", "space_group": "P6/mmm", "share_of_atoms": 0.364, "formation_energy_eV_per_atom": -0.602, "structure_is_from": "the Materials Project"}, {"formula": "SrIr2Ga2", "space_group": "Fddd", "share_of_atoms": 0.036, "formation_energy_eV_per_atom": -0.674, "structure_is_by_analogy": true}], "energy_above_that_mixture_meV_per_atom": 91}, "notes_on_the_results": {"notes": ["No lower state came from starting with parallel or opposed spins."]}, "run_times": {"relaxation_and_ground_state": ["The learned potential PET-MAD, first guess at the structure, which DFT may not use (14 atoms): 13 s on 4 vCPUs (Intel Xeon).", "r²SCAN single point, 4 runs (14 atoms): from 14 s (135 k-points, light settings) to 18 s (192 k-points, light settings) on 4 vCPUs, summing to 65 s.", "r²SCAN single point, 8 runs: from 10 s (14 atoms, 135 k-points, spin-polarised, light settings) to 23 s (28 atoms, 96 k-points, spin-polarised, light settings) on 16 vCPUs (AMD EPYC), summing to 2.1 min.", "r²SCAN relaxation, 2 runs (14 atoms, 5 steps): 14 s (135 k-points) and 20 s (324 k-points) on 16 vCPUs (AMD EPYC).", "r²SCAN single point with band energies (14 atoms, 160 k-points, bands at 135 k-points): 18 s on 16 vCPUs (AMD EPYC).", "r²SCAN single point with density of states (14 atoms, 81 k-points, 648-point k-mesh for the density of states): 12 s on 16 vCPUs (AMD EPYC).", "r²SCAN+SOC single point with density of states (14 atoms, 81 k-points, 648-point k-mesh for the density of states): 50 s on 16 vCPUs (AMD EPYC).", "Together these used 69 vCPU-minutes."]}}